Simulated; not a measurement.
{"formula": "Li4FePtO6", "space_group": "C2", "property": "Bader charges", "method": {"name": "r²SCAN+U (U = 2.5 eV on Fe), with Bader's analysis of the density", "program": "our DFT code", "known_error": "In our tests on over 100 crystals, our DFT code's and VASP's mean charges of an element differed by 0.01 e in the median, and by about 0.3 e at most, in perchlorates, where our DFT code's match a calculation with all the electrons."}, "notes": ["A Bader charge is not an oxidation state: in a salt it's usually smaller, and in an alloy it also counts how the atoms share the space.", "Our own script averages the atoms' charges, and gives any maximum of the density on a bond between two like atoms of a non-metal or metalloid to those atoms.", "Electrons between the atoms, as in an electride, count as an atom's unless the density has a maximum there.", "The values leave out spin–orbit coupling.", "The remaining notes are on the crystal's structure and ground state.", "r²SCAN+U can choose the wrong magnetic order, or give one to a crystal that really has none."], "caution": "The crystal's structure or ground state is in some doubt; see the notes after the results.", "values": {"mean_charges_e": {"Li": 0.9, "Fe": 1.91, "Pt": 1.63, "O": -1.19}, "mean_basin_volumes_Å3": {"Li": 2.9, "Fe": 7.1, "Pt": 11.8, "O": 12.8}}, "structure": {"cell": {"a": 5.093, "b": 8.829, "c": 5.061, "beta": 109.78}, "sites": [["Li", "2a", 0, 0, 0], ["Li", "2a", 0, 0.322, 0], ["Li", "2a", 0, 0.6632, 0], ["Li", "2b", 0, 0.1615, 0.5], ["Fe", "2b", 0, 0.4931, 0.5], ["Pt", "2b", 0, 0.8274, 0.5], ["O", "4c", 0.2299, 0.6606, 0.7349], ["O", "4c", 0.2453, 0.487, 0.2698], ["O", "4c", 0.2478, 0.8356, 0.2646]], "relaxed_in": "r²SCAN+U (U = 2.5 eV on Fe)", "starting_structure": "a calculated one from the Open Quantum Materials Database"}, "ground_state": {"method": "r²SCAN+U", "program": "our DFT code", "energy_above_hull_meV_per_atom": 5, "magnetic_order": "ferromagnetic"}, "notes_on_the_results": {"notes": ["The remaining notes are on the crystal's structure and ground state.", "The ground state's Fermi level lies about 0.3 eV below a gap of about 1.8 eV, with 1 hole between them for every 12 atoms.", "The crystal comes out as a metal with its U, which suits insulators: a U favours moments, and an order of charges or orbitals that would open a gap can be missed."]}, "run_times": {"this_property": ["Our DFT code, r²SCAN+U single point with Bader charges (12 atoms, 840 k-points, spin-polarised): 83 s on 16 vCPUs (Intel Xeon)."]}}